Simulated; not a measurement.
{"formula": "V12Zn3Al", "space_group": "Pmmm", "property": "altermagnetism and spin splitting", "method": {"name": "r²SCAN", "program": "The DFT code and BoltzTraP2 26.3.1", "known_error": "Its classing of a given order agreed with a second analysis for all 137 antiferromagnets in our tests, and r²SCAN overstated the largest splitting by 40% in the one metal that we set against photoemission (Yang et al., arXiv:2405.12575)."}, "notes": ["In the calculated order, spins are opposed in all of the V3–V3 pairs at 2.36 Å and in all of the V1–V1 pairs at 2.39 Å. An element's sites are numbered as they come in the structure. The real crystal's pattern can be another.", "The remaining notes are on the crystal's structure and ground state.", "r²SCAN can give a metal moments that are too large, or that the real one lacks, and can choose the wrong order."], "caution": "Some of these results are doubtful; see the notes after them.", "values": {"is_altermagnet": true, "largest_spin_moment_within_a_sphere_μB": 1.19, "wave_type": "d", "mean_splitting_in_the_top_1_eV_of_filled_states_eV": 0.027, "mean_splitting_in_the_bottom_1_eV_of_empty_states_eV": 0.035, "largest_splitting_in_those_filled_states_eV": 0.169, "largest_spin_polarisation_of_a_current_percent": 6, "is_clearly_below_other_sorts_of_order": false, "best_other_order_less_best_altermagnet_meV_per_magnetic_atom": 0.0}, "structure": {"cell": {"a": 4.789, "b": 4.8, "c": 9.61}, "sites": [["V", "2m", 0, 0.2514, 0], ["V", "2n", 0, 0.2507, 0.5], ["V", "2s", 0.5, 0, 0.123], ["V", "2s", 0.5, 0, 0.3719], ["V", "4x", 0.25, 0.5, 0.2493], ["Zn", "1f", 0.5, 0.5, 0], ["Zn", "2q", 0, 0, 0.2497], ["Al", "1h", 0.5, 0.5, 0.5]], "relaxed_in": "r²SCAN", "starting_structure": "a calculated one from the Alexandria database"}, "ground_state": {"method": "r²SCAN", "program": "dft", "energy_above_hull_meV_per_atom": 42, "magnetic_order": "antiferromagnetic"}, "notes_on_the_results": {"notes": ["It is an altermagnet, of d-wave type. No translation or inversion takes one spin's atoms to the other's, but a twofold rotation does. So the two spins' bands are split, with a sign that changes across two surfaces through Γ. Of the orders that were searched, the best that isn't an altermagnet lies within 4 meV per V of it, which is too close to rank. That compares the best order of each sort on the structure and k-points of the search's rougher runs, and so leaves out what each gains by relaxing. An order that alternates from cell to cell is no altermagnet. For each of the 7 distinct ways to double the cell, the one that is most like this order was also run, with no atom moved from this order's own relaxed structure. The lowest of those, which alternates across the (111) planes, lies within 4 meV per V of it, which is too close to rank. The energy that is given for the best other order counts the lowest of the doubled cells too.", "The splittings leave out spin–orbit coupling, and are between each band and the same band of the other spin at its k-point. A mean splitting is over a mesh of 1,009 k-points that is skewed to keep off the planes where symmetry allows no splitting. The largest splitting found in the top 1 eV of the filled states is 0.17 eV, between −0.13 and +0.04 eV from the Fermi level, at a point near k = (0.42, 0.44, 0.42). Bands are paired in order of energy, which understates a splitting where they cross. By BoltzTraP2, at 300 K and with one relaxation time for both spins, a current is polarised by up to 6%, one way roughly along [3 2 1] and the other way roughly along [3 −2 −1]. Here k is in the reciprocal axes of the conventional cell.", "The remaining notes are on the crystal's structure and ground state.", "In its magnetic order, a distortion strains the crystal by up to 0.3% and shifts atoms by up to 0.08 Å, which is averaged out in the structure that is given."]}, "run_times": {"this_property": ["r²SCAN single point with band energies (16 atoms, 448 k-points, bands at 504 k-points, spin-polarised): 2.5 min on 16 vCPUs (AMD EPYC).", "BoltzTraP2, band interpolation and Boltzmann transport for one spin (16 atoms, 12 bands, 451 irreducible k-points): 4 s on 16 vCPUs (Intel Xeon).", "r²SCAN single point, 8 runs (spin-polarised): from 37 s (16 atoms, 192 k-points) to 27 min (32 atoms, 96 k-points) on 16 vCPUs, summing to 79 min.", "Together these used 22 vCPU-hours."]}}